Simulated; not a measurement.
{"formula": "Ag2ZrTi2S6", "space_group": "P-31m", "property": "relaxed structure and formation energy", "method": {"name": "r²SCAN", "program": "dft", "known_error": "On compounds other than oxides and halides in our tests, it missed measured formation enthalpies by 0.06 eV per atom and volumes by 1.6% on average. Its competing phases and elements may have used any of our builds. Put on one zero, their energies agreed within 0.13 meV per atom in nine of ten, but about one magnetic run in fifty ended in another state."}, "notes": ["A learned potential took the relaxation's first steps, and DFT finished it. No distortion of lower symmetry was looked for, except any that an order of spins or orbitals brings, so the crystal may be unstable against one.", "The hull is built from a list of measured and predicted phases of these elements, in the same method. Most of those were relaxed by a learned potential and then loosely by DFT, which in a few left the potential's cell as it was.", "In our tests the cohesive energies of 22 transition metals missed by 0.4 eV per atom on average, and a compound carries its elements' errors in proportion.", "The states at the Fermi level are averaged over about 0.1 eV.", "Our list of phases has no other structure of this formula, so none was compared.", "Without a U, r²SCAN can turn an insulating sulfide or selenide with moments into a metal, as r²SCAN did GaV₄S₈ in our tests, though most such metals had no gap in HSE06 either.", "r²SCAN can give a metal moments that are too large, or that the real one lacks, and can choose the wrong order."], "structure": {"cell": {"a": 6.201, "c": 6.463}, "sites": [["Ag", "2c", "1/3", "2/3", 0], ["Zr", "1b", 0, 0, 0.5], ["Ti", "2d", "1/3", "2/3", 0.5], ["S", "6k", 0.3394, 0, 0.2775]], "relaxed_in": "r²SCAN", "before_relaxation": {"source": "a calculated one from the Alexandria database", "space_group": "P-31m", "cell": {"a": 6.135, "c": 6.607}, "sites": [["Ag", "2c", "1/3", "2/3", 0], ["Zr", "1b", 0, 0, 0.5], ["Ti", "2d", "1/3", "2/3", 0.5], ["S", "6k", 0.3423, 0, 0.2782]]}}, "values": {"formation_energy_eV_per_atom": -1.247, "energy_above_hull_meV_per_atom": 62, "cohesive_energy_eV_per_atom": 4.75, "band_gap_eV": 0.0, "states_at_fermi_level_per_eV_per_atom": 0.45, "unenhanced_sommerfeld_coefficient_mJ_per_K2_per_mol_of_atoms": 1.05, "density_g_per_cm3": 4.59, "volume_Å3_per_atom": 19.56, "magnetic_order": "antiferromagnetic", "kind_of_order_is_decided_in_this_method": true, "net_moment_μB_per_formula_unit": 0.0, "dimensions_of_bonding": 3, "is_polar": false, "nearest_neighbours_Å": {"Ti–S": 2.5, "Zr–S": 2.55, "Ag–S": 2.72}, "neighbours": {"Ag": "6 S at 2.72 Å and 2 Ti at 3.23 Å [AgS₆ octahedron, angles 81 to 100°]", "Zr": "6 S at 2.55 Å [ZrS₆ octahedron]", "Ti": "6 S at 2.50 Å and 2 Ag at 3.23 Å [TiS₆ octahedron]", "S": "2 Ti at 2.50 Å, 1 Zr at 2.55 Å and 2 Ag at 2.72 Å"}, "shortest_distances_of_other_pairs_Å": {"Ag–Ag": 3.58, "Zr–Ti": 3.58, "Ti–Ti": 3.58}, "lowest_mixture_of_other_formulas": [{"formula": "AgTi4S8", "space_group": "C2/m", "share_of_atoms": 0.591, "formation_energy_eV_per_atom": -1.387, "structure_is_by_analogy": true}, {"formula": "ZrS2", "space_group": "P-3m1", "share_of_atoms": 0.273, "formation_energy_eV_per_atom": -1.793, "structure_is_from": "the Materials Project"}, {"formula": "Ag", "share_of_atoms": 0.136}], "energy_above_that_mixture_meV_per_atom": 62}, "notes_on_the_results": {"notes": ["Through its 6 S, Ag shares faces with 2 Ti, edges with 3 Ag, and corners with 6 Zr and 6 Ti. Through its 6 S, Zr shares edges with 6 Ti, and corners with 12 Ag. Through its 6 S, Ti shares faces with 2 Ag, edges with 3 Zr and 3 Ti, and corners with 6 Ag.", "The formation energy is relative to fcc Ag, ω-Zr (lower in r²SCAN than its usual form), ω-Ti (lower in r²SCAN than its usual form) and orthorhombic S₈."]}, "run_times": {"relaxation_and_ground_state": ["The learned potential PET-MAD, first guess at the structure, which DFT may not use (11 atoms): 15 s on 4 vCPUs (AMD EPYC).", "r²SCAN single point, 7 runs: from 10 s (11 atoms, 4×4×4 k-mesh, spin-polarised) to 49 s (22 atoms, 32 k-points, spin-polarised, light settings) on 4 vCPUs, summing to 2.4 min.", "r²SCAN single point, 12 runs (spin-polarised): from 5 s (22 atoms, 96 k-points, light settings) to 52 s (22 atoms, 256 k-points) on 16 vCPUs (AMD EPYC), summing to 4.2 min.", "r²SCAN relaxation, 2 runs (spin-polarised, 6 steps): 15 s (11 atoms, 6×6×6 k-mesh) and 67 s (22 atoms, 96 k-points) on 16 vCPUs (AMD EPYC).", "r²SCAN single point, 3 runs (11 atoms, spin-polarised, light settings): from 81 s (192 k-points) to 3.8 min (4×4×4 k-mesh) on 4 vCPUs (AMD EPYC), summing to 6.8 min.", "r²SCAN single point with band energies (22 atoms, 256 k-points, bands at 86 k-points, spin-polarised): 49 s on 16 vCPUs (AMD EPYC).", "Together these used 2.3 vCPU-hours."]}}